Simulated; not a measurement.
{"formula": "YAgOS", "space_group": "Pcca", "property": "electronic permittivity and Born charges", "method": {"name": "HSE06 perturbation theory, with the ions held, on the structure from r²SCAN", "program": "dft", "known_error": "In our tests of HSE06 on 19 crystals without moments, the electronic permittivity was typically 2% from the measured one, and at worst 35% too low."}, "notes": ["The indices and the reflectance, at normal incidence, hold well below the gap and above the vibrations, and the polarisability is by Clausius and Mossotti's relation. A single permittivity is a mean over directions, and the single index and the reflectance follow from the mean electronic permittivity. The principal indices are listed lowest first, and the birefringence is their spread.", "Tensors have x along a and y in the plane of a and b, and a Born tensor is that of the atom at its site's listed position, with a row for each direction of the field.", "The structure's stability wasn't tested in HSE06.", "The remaining notes are on the crystal's structure and ground state.", "r²SCAN puts Cu's and Ag's filled d levels too high, so such a compound's gap is typically 0.6 to 1.1 eV too narrow, and can close."], "values": {"electronic_permittivity": 5.93, "refractive_index": 2.44, "principal_refractive_indices": [2.384, 2.449, 2.471], "birefringence": 0.087, "reflectance_below_the_gap": 0.175, "electronic_polarisability_Å3_per_formula_unit": 10.3, "electronic_permittivity_tensor": [[6.0, 0, 0], [0, 5.68, 0], [0, 0, 6.11]], "born_charges_e": [{"site": "Ag", "mean": 0.88, "tensor": [[0.86, 0.23, 0], [0.2, 0.79, 0], [0, 0, 0.98]]}, {"site": "Y", "mean": 4.3, "tensor": [[4.31, 0, 0.03], [0, 4.26, 0], [-0.09, 0, 4.33]]}, {"site": "O", "mean": -2.97, "tensor": [[-2.82, -0.05, 0], [-0.02, -3.18, 0], [0, 0, -2.9]]}, {"site": "S", "mean": -2.21, "tensor": [[-2.35, 0, -0.2], [0, -1.86, 0], [-0.05, 0, -2.41]]}]}, "structure": {"cell": {"a": 5.407, "b": 9.302, "c": 5.518}, "sites": [["Ag", "4d", 0.25, 0, 0.1329], ["Y", "4c", 0, 0.3796, 0.25], ["O", "4e", 0.25, 0.5, 0.001], ["S", "4c", 0, 0.787, 0.25]], "relaxed_in": "r²SCAN", "starting_structure": "a calculated one from the Open Quantum Materials Database"}, "ground_state": {"method": "r²SCAN", "program": "dft", "energy_above_hull_meV_per_atom": 52, "magnetic_order": "none"}, "run_times": {"this_property": ["HSE06 single point (16 atoms, 18 k-points): 19 s on 16 vCPUs (Intel Xeon).", "HSE06 DFPT permittivity and Born charges with their ground state (16 atoms, 18 k-points, further k-points of its own for the field's response): 7.2 min on 16 vCPUs (Intel Xeon).", "Together these used 2.0 vCPU-hours."]}}